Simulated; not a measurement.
{"formula": "Nd2Si2O7", "space_group": "P2_1/c", "property": "large polarons", "method": {"name": "r²SCAN, by Fröhlich's model and Feynman's solution of it, from the band masses, the Born charges and the vibrations at Γ", "program": "our DFT code", "known_error": "In our tests on six simple semiconductors and halides, the electrons' coupling lay within 20% of the value that follows from measurements in five (listed by Devreese, arXiv:cond-mat/0004497) and was half of it in CuCl (whose measured phonon we took from memory), and holes, edges of d or f bands and compounds of Pb, Bi or Po weren't tested; none of those tests used our PAW files with 4f in the core."}, "notes": ["With 4f held in the core, the band edges are those of the other electrons, and the real crystal may have a 4f level between them.", "Masses are in electron masses, at the polar phonons' energy from each band edge, and α is the Fröhlich coupling. The model leaves out short-range forces, which can trap a carrier whatever its α.", "Here k is in the reciprocal vectors of the cell that is given.", "The remaining notes are on the crystal's structure and ground state.", "The measured crystal that matches it was made under high pressure, and may be only metastable at normal pressure.", "Nd is calculated as trivalent, with its 4f electrons held in the core, so their moment and levels are left out. Its PAW file is pslibrary's, regenerated with an added f projector that was set by agreement with VASP.", "The gap in r²SCAN is usually too narrow, but the 4f levels that are left out, above all Pr's and Tb's, can really lie inside a wide gap, and make the real one narrower still."], "caution": "Some of these results are doubtful; see the notes after them.", "structure": {"cell": {"a": 6.681, "b": 6.738, "c": 12.8, "beta": 108.46}, "sites": [["Nd", "4e", 0.0306, 0.1061, 0.3606], ["Nd", "4e", 0.3613, 0.1854, 0.1576], ["Si", "4e", 0.2055, 0.5745, 0.393], ["Si", "4e", 0.3948, 0.6743, 0.0852], ["O", "4e", 0.0022, 0.7178, 0.3358], ["O", "4e", 0.1619, 0.1071, 0.9634], ["O", "4e", 0.2231, 0.007, 0.5494], ["O", "4e", 0.2892, 0.504, 0.2928], ["O", "4e", 0.3034, 0.6738, 0.657], ["O", "4e", 0.3811, 0.0828, 0.3438], ["O", "4e", 0.4011, 0.7139, 0.4711]], "relaxed_in": "r²SCAN", "starting_structure": "a measured one from the Crystallography Open Database"}, "values": {"electron_frohlich_coupling": 5.26, "electron_polaron_binding_meV": 327, "electron_polaron_mass_m_e": null, "hole_frohlich_coupling": 6.42, "hole_polaron_binding_meV": null, "hole_polaron_mass_m_e": null, "mean_longitudinal_polar_phonon_meV": 57}, "ground_state": {"method": "r²SCAN", "program": "our DFT code", "energy_above_hull_meV_per_atom": 0, "magnetic_order_without_4f_moments": "none"}, "notes_on_the_results": {"notes": ["ε∞ is 3.46 and ε₀ is 12.4, and 1/ε∞ − 1/ε₀, as a mean over directions, is 0.208. The longitudinal polar modes that screen most lie between 28 and 130 meV. One mean stands for them only roughly.", "Electrons, at the zone-boundary point k = (0.5, 0, 0): the conductivity mass is 2.3, and α uses ⟨√m⟩² = 2.5. Summed over the polar modes, α is 5.26, and with a mean phonon of 57 meV the length √(ħ/2mω) is 5.2 Å. The polaron is bound by 327 meV, and its mass is 13. With the band's anisotropy, the coupling adds to the polaron's mass, to first order, as α = 6.58 would in a round band. By direction and band, the masses run from about 1.0 to 5.5 or more, so one mass stands for them only roughly. The polaron's mass counts as no value, since at so strong a coupling it rises steeply with any error in α, and the carrier may trap itself.", "Holes, at the zone-boundary point k = (0.5, 0, 0): the conductivity mass is 3.8, and α uses ⟨√m⟩² = 3.6. Summed over the polar modes, α is 6.42, and with a mean phonon of 57 meV the length √(ħ/2mω) is 4.3 Å. The polaron is bound by 416 meV, and its mass is 39. The polaron's binding and mass count as no value, since so strongly coupled a carrier may well trap itself and hop, which a large polaron's model doesn't describe.", "Each band within 0.12 eV of an edge is calculated out to 0.4 Å⁻¹ from it, and interpolated smoothly between the calculated directions. The conductivity mass is from the carriers' mean squared speed in those bands, by Boltzmann's weights. Their kT is set to two fifths of the phonons' energy, so that a parabolic band's current would be carried at that energy.", "For the coupling and the range of masses, a band is taken as a parabola in each direction, which understates α and the polaron's mass where it flattens further out. Where it doesn't reach the phonons' energy, the parabola is fitted where it comes nearest to that, and is rough. In the coupling, a split-off band counts by its Boltzmann factor at 300 K, or is left out if it's over 0.04 eV away and flat in some direction. A polaron's mass is the conductivity mass times the factor that Feynman's whole solution gives for the ellipsoid that best fits its band."]}, "run_times": {"this_property": ["Our DFT code, r²SCAN DFPT Γ-point phonons, permittivity and Born charges with their ground state (44 atoms, 24 k-points): 41 min on 16 vCPUs (Intel Xeon).", "Our DFT code, r²SCAN single point with band energies (44 atoms, 24 k-points, bands at 105 k-points): 1.9 min on 16 vCPUs (Intel Xeon).", "Together these used 11 vCPU-hours."]}}